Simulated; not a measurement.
{"material": "amorphous Zr₅₂Ba₃₃Hf₁₅ oxide", "nominal_atomic_percent": {"Ba": 12.36, "Hf": 5.62, "O": 62.55, "Zr": 19.48}, "how_its_cells_were_made": "The learned potential PET-MAD-S 1.6 cooled 6 melts of about 100 atoms (starting temperature 3900 to 4400 K) at 86 to 97 K/ps, with its pressure corrected to DFT's, to 45% of their starting temperature, and then to 300 K in a few ps. VASP, in r²SCAN+rVV10 without spin, then relaxed each glass's atoms and volume at 0 K. Springs kept the hot anions from pairing. So fast a quench leaves more disorder than a real glass has, and the composition may really crystallise or unmix.", "cells": 6, "density": {"method": "The volume that VASP's r²SCAN+rVV10 gave after the learned potential's quench.", "known_error": "It was 4% from the measured density (root mean square) in 45 oxide glasses and dense films.", "g_per_cm3": 5.85}, "thermal_conductivity": {"method": "Calculated by the harmonic theory of Allen and Feldman, in r²SCAN+rVV10 without spin, by our plane-wave PAW DFT code. That relaxed each cell's atoms again at its volume, to 0.003 eV/Å, and found its force constants by perturbation theory, at 500 eV and Γ. They were interpolated to 4×4×4 wavevectors, with the long-ranged forces of the Born charges. A mode's diffusivity sums its couplings to the others by the heat flux, and we gave that sum's delta function a Gaussian's standard deviation of 0.93 to 0.98 meV, which is four spacings of the lower half of the modes. The modes have Bose–Einstein statistics, and the structure is frozen at every temperature. Anharmonicity, the long free paths of sound waves, any electrons' heat and a film's interfaces are left out.", "known_error": "It usually reads low, and it failed its check on films. For about 55 bulk oxide glasses at room temperature, it gave a median 0.8 of the measured value, and 0.65 to 1.1 for eight in ten. About a quarter of those were measured as diffusivities, which we multiplied by our own heat capacities. For 19 oxide and nitride films the median was 0.8 too, but that range was 0.5 to 1.6, and it predicted the changes between one laboratory's films no better than assuming none. In–Zn and In–Ga–Zn oxides read 0.45 to 0.75, and no oxide of Hf or Zr could be checked. Other temperatures are nearly unchecked, and the cold values can be much lower still, as Si₃N₄'s was at 100 K.", "numerical_tests": "In tests on three to fourteen oxide cells each, other k-points, a higher cutoff or HSE06 moved the value at 300 K by under 2%. Twice the atoms moved Al₂O₃'s by 2%, and SiO₂'s by −1 ± 8%. VASP's force constants, with our own sum, agreed within 3% in two cells.", "at_300_k_w_per_m_k": 0.661, "its_standard_error_over_the_cells": 0.003, "by_cell_at_300_k_w_per_m_k": {"1": 0.658, "2": 0.65, "3": 0.667, "4": 0.66, "5": 0.671, "6": 0.66}, "thermal_diffusivity_at_300_k_mm2_per_s": 0.312, "by_temperature_w_per_m_k": {"100 K": 0.355, "150 K": 0.475, "200 K": 0.561, "250 K": 0.62, "300 K": 0.661, "400 K": 0.711, "500 K": 0.738, "600 K": 0.754}}, "minimum_thermal_conductivity": {"method": "Cahill and Pohl's formula, for comparison, with the speeds of sound from Voigt's averages of VASP's r²SCAN+rVV10 elastic constants. For those a learned potential proposed how the ions follow a strain.", "known_error": "For about 75 oxides and nitrides, the value at 300 K was a median 1.0 times the measured one, and 0.7 to 1.6 for eight in ten. Such cells' Young's moduli average about a fifth under the measured ones, so the speeds are probably a tenth low.", "longitudinal_and_transverse_speeds_km_per_s": [4.61, 2.38], "at_300_k_w_per_m_k": 0.77, "at_high_temperature_w_per_m_k": 0.84}, "thermodynamics": {"method": "Our harmonic sums over the same r²SCAN+rVV10 modes of our DFT code, at constant volume.", "known_error": "They weren't checked against measurements. They leave out anharmonicity, expansion, the glass transition and the configurational entropy.", "heat_capacity_j_per_g_k": {"100 K": 0.169, "150 K": 0.242, "200 K": 0.296, "250 K": 0.335, "300 K": 0.362, "400 K": 0.396, "500 K": 0.415, "600 K": 0.426}, "vibrational_entropy_at_300_k_j_per_k_and_mole_of_atoms": 23.1, "zero_point_energy_mev_per_atom": 59.8}, "vibrations": {"method": "Our sums over the same harmonic r²SCAN+rVV10 modes and Allen–Feldman diffusivities of our DFT code, with the cells pooled. A participation ratio is 1 where all atoms share a mode's energy equally.", "known_error": "They weren't checked against measurements. In four cells of various glasses, VASP's wavenumbers agreed within about 5 cm⁻¹ (root mean square). So small a cell describes the lowest band poorly, and overstates a localised mode's participation ratio.", "columns": ["per cent of the modes", "their mean diffusivity in mm²/s", "per cent of the conductivity at 300 K", "their mean participation ratio at Γ", "per cent of the infrared intensity at Γ, by the Born charges of every cell"], "by_wavenumber_per_cm": {"0 to 50": [3.2, 0.606, 7.7, 0.14, 0.2], "50 to 100": [10.9, 0.415, 18.1, 0.21, 1.1], "100 to 150": [10.8, 0.353, 14.8, 0.3, 2.2], "150 to 200": [9.2, 0.288, 10.0, 0.37, 3.8], "200 to 250": [9.1, 0.264, 8.8, 0.37, 6.7], "250 to 300": [8.5, 0.264, 7.8, 0.37, 11.1], "300 to 350": [7.4, 0.288, 7.0, 0.35, 13.5], "350 to 400": [6.9, 0.293, 6.3, 0.33, 12.6], "400 to 450": [6.8, 0.281, 5.5, 0.3, 12.3], "450 to 500": [6.3, 0.252, 4.2, 0.27, 10.8], "500 to 550": [6.1, 0.258, 3.8, 0.26, 10.4], "550 to 600": [4.7, 0.237, 2.5, 0.23, 7.9], "600 to 650": [2.2, 0.242, 1.1, 0.22, 2.4], "650 to 700": [3.2, 0.248, 1.4, 0.23, 2.1], "700 to 750": [3.1, 0.167, 0.8, 0.17, 1.4], "750 to 800": [1.5, 0.093, 0.2, 0.08, 0.9], "800 to 850": [0.2, 0.044, 0.0, 0.04, 0.3], "850 to 900": [0.1, 0.048, 0.0, 0.02, 0.1]}}, "dielectric_response": {"method": "Perturbation theory in r²SCAN+rVV10 by our DFT code, on a shifted 2×2×2 mesh, with the ions' part from the harmonic modes at Γ. One soft mode can dominate that part in a cell, so these are medians over every cell.", "known_error": "These weren't themselves checked against measurements. In 356 oxide cells both constants were a median 2% above those of a method in VASP, whose static constant erred by about 25% against measured oxides. That one was 1.6 to 1.8 times too high for five of nine films with much La or Zr, and only 0.4 to 0.6 of the four highest measured constants, those of Nb₂O₅, SrTa₂O₆, LaLuO₃ and a bismuth borate.", "electronic_dielectric_constant": 3.97, "static_dielectric_constant": 17.9, "mean_born_charges_e": {"Ba": 2.79, "Hf": 4.59, "O": -2.47, "Zr": 4.82}}, "run_times": ["r²SCAN+rVV10 relaxation, perturbation theory with a field and Allen–Feldman sums in our DFT code, 6 runs (99 to 101 atoms): 618 to 860 s each on 16 vCPUs (AMD EPYC)."]}